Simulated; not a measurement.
{"formula": "GeAs4Se7", "space_group": "P-3m1", "property": "surface energy and band edges", "of": {"face": "(0 0 0 1)", "terminations": ["Se, with As at 1.42 Å, Se at 3.20 Å and Ge at 4.86 Å beneath it as cut", "Se, with As at 1.45 Å, Se at 3.19 Å and As at 4.93 Å beneath it as cut"]}, "method": {"name": "r²SCAN+rVV10 on a slab, with HSE06 for the band edges that are marked so", "program": "dft", "known_error": "In our tests on ten faces, ionisation energies were on average 0.4 eV off in HSE06 and 0.8 in r²SCAN, and up to 1.1 and 1.7 too low (MgO), and seven faces' affinities 0.3 and 0.4 eV off on average, and up to 0.9 and 1.2; the surface energy is untested."}, "notes": ["Layers, chains or molecules can stay where the learned potential left them, with forces under the limit, so the outer atoms' moves are unsure.", "The cut breaks no bond between nearest neighbours.", "The slab's two sides differ, so its energy and stress are their means, and any pair of numbers is in the order of the terminations.", "The slab is bare and stoichiometric. A learned potential (PET-OMat) chose its cut and starting positions, from which r²SCAN+rVV10 relaxed it, with its middle held. A reconstruction may have been missed."], "caution": "The crystal's structure or ground state is in some doubt; see the notes after the results.", "values": {"mean_surface_energy_J_per_m2": 0.17, "cleavage_energy_meV_per_A2": 21.5, "ionisation_energy_eV": [5.18, 5.25], "electron_affinity_eV": [4.65, 4.72], "ionisation_energy_hse06_eV": [5.27, 5.32], "electron_affinity_hse06_eV": [4.53, 4.59], "mean_tensile_surface_stress_averaged_over_directions_N_per_m": 0.2, "outer_atoms_move_out_from_slab_middle_A": [{"Se": -0.02}, {"Se": 0.02}]}, "structure": {"cell": {"a": 3.799, "c": 21.958}, "sites": [["Ge", "1a", 0, 0, 0], ["As", "2d", "1/3", "2/3", 0.1562], ["As", "2d", "1/3", "2/3", 0.4207], ["Se", "1b", 0, 0, 0.5], ["Se", "2c", 0, 0, 0.2211], ["Se", "2d", "1/3", "2/3", 0.6451], ["Se", "2d", "1/3", "2/3", 0.9245]], "relaxed_in": "r²SCAN+rVV10", "starting_structure": "a calculated one from the Alexandria database", "slab": {"atoms": 24, "thickness_A": 43.9, "surface_cell": {"a": 3.8, "b": 3.8, "gamma": 120.0}}}, "ground_state": {"method": "r²SCAN+rVV10", "program": "dft", "energy_above_hull_meV_per_atom": 59, "magnetic_order": "none"}, "notes_on_the_results": {"notes": ["The remaining notes are on the crystal's structure and ground state.", "At its size, the gap in r²SCAN+rVV10 is typically 20 to 40% too narrow, by our tests, and can be under half the real one."]}, "run_times": {"this_property": ["The learned potential PET-OMat, first guess at the structure, which DFT may not use (12 atoms): 9 s on 4 vCPUs (AMD EPYC).", "The learned potential PET-OMat, screening and relaxations of candidate slabs, 3 runs (at most 128 atoms): from 1.9 min (1 face) to 6.7 min (14 faces) on 16 vCPUs (AMD EPYC), summing to 11 min.", "r²SCAN+rVV10 single point, 11 runs: from 14 s (24 atoms, 64 k-points, cell with vacuum) to 4.5 min (144 atoms, 8 k-points, cell with vacuum) on 16 vCPUs, summing to 14 min.", "r²SCAN+rVV10 single point, 5 runs (12 atoms): from 9 s (25 k-points, cell with vacuum) to 34 s (192 k-points) on 4 vCPUs (AMD EPYC), summing to 1.7 min.", "r²SCAN+rVV10 relaxation in a fixed cell, 8 runs (cell with vacuum): from 12 s (12 atoms, 36 k-points, 4 steps) to 3.3 min (144 atoms, 3 k-points, 7 steps) on 16 vCPUs (AMD EPYC), summing to 9.6 min.", "r²SCAN+rVV10 single point with band energies, 4 runs (cell with vacuum): from 19 s (24 atoms, 64 k-points, bands at 16 k-points) to 11 min (144 atoms, 8 k-points, bands at 10 k-points) on 16 vCPUs (AMD EPYC), summing to 17 min.", "r²SCAN+rVV10 single point with band energies, 2 runs (12 atoms, bands at 1 k-point): 9 s (98 k-points) and 10 s (144 k-points) on 4 vCPUs (AMD EPYC).", "HSE06 single point with band energies (12 atoms, 98 k-points, bands at 5 k-points): 66 s on 16 vCPUs (AMD EPYC).", "HSE06 single point, 3 runs (cell with vacuum): from 25 s (12 atoms, 25 k-points) to 3.6 min (48 atoms, 5 k-points) on 16 vCPUs (AMD EPYC), summing to 7.2 min.", "Together these used 16 vCPU-hours.", "These runs were for 4 cuts of its faces together."]}}